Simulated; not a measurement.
{"formula": "Ti6Al2O", "space_group": "Fm-3m", "property": "electric field gradients and quadrupole couplings", "method": {"name": "r²SCAN", "program": "dft", "known_error": "In our tests on 74 crystals, 83 quadrupole couplings of various elements lay typically 10% from the measured ones, and within 25% four times in five, though small ones can be far off."}, "notes": ["The gradients are for atoms at rest. Vzz is the tensor's principal value of largest size. A coupling is the size of eQVzz/h, for the isotope's tabulated quadrupole moment Q (Stone, IAEA, INDC(NDS)-0833, 2021)."], "caution": "The crystal's structure or ground state is in some doubt; see the notes after the results.", "values": {"sites": {"Ti": {"Vzz_1e21_V_per_m2": -4.16, "asymmetry": 0.0, "Vzz_axis": "along ⟨100⟩ (towards a neighbouring O)", "isotope": "49Ti", "quadrupole_coupling_size_MHz": 24.8, "highest_NQR_line_MHz": 5.32}, "Al": {"Vzz_1e21_V_per_m2": 0.0}, "O": {"Vzz_1e21_V_per_m2": 0.0}}}, "structure": {"cell": {"a": 8.142}, "sites": [["Ti", "24e", 0.2594, 0, 0], ["Al", "8c", 0.25, 0.25, 0.25], ["O", "4a", 0, 0, 0]], "relaxed_in": "r²SCAN", "starting_structure": "a calculated one from the Alexandria database"}, "ground_state": {"method": "r²SCAN", "program": "dft", "energy_above_hull_meV_per_atom": 17, "magnetic_order": "none"}, "notes_on_the_results": {"notes": ["Among the atoms of Ti, Vzz lies along 3 different directions.", "The remaining notes are on the crystal's structure and ground state.", "The crystal lies 17 meV per atom above another structure of this formula, one built by analogy with a form of Ti₆In₂O, in space group P-3m1.", "The ground state's bands, in r²SCAN, touch or overlap only slightly, and that functional can close a real gap."]}, "run_times": {"this_property": ["r²SCAN single point with electric field gradients, 2 runs (9 atoms): 7 s (11×11×11 k-mesh) and 11 s (14×14×14 k-mesh) on 4 vCPUs (AMD EPYC)."]}}